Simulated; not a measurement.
{"what": "The least recoil energy that knocks SiHCl off a surface, as in sputtering and in the ion step of plasma atomic layer etching", "surface": "Si(100)-(2×1), with one H on each dimer atom, then modified (added HCl: 3 in the cell, or 2.5 per nm²)", "kick": "It's given to the group SiHCl, led by its Si, along the outward normal. All its atoms get the same velocity, whereas a real collision usually hits one. Of a recoil of the Si alone, only 44% would be the motion of the group as a whole, so its threshold could be quite different.", "series": "Other records change the material, its ending, the modifier, its coverage, the kicked atoms or the angle.", "method": "Born–Oppenheimer molecular dynamics in plane-wave PAW DFT, with r²SCAN in VASP, a cutoff of 400 eV and no dipole correction. It has a shifted 2×2 mesh, Gaussian smearing of 0.08 eV, whose free energy it follows, and the PAW files Cl, H and Si.", "search": "The kicked atoms are given one common velocity, and the rest start still, at 0 K. Velocity Verlet moves them on VASP's forces, with no thermostat and a time step that keeps each move under about 0.1 Å. As bonds stretch, the electrons are solved again from spin-polarised starts, and a lower state is taken. A trial near the threshold then goes back to about where that state became the lower. The energy that it still gains is added to the outward motion of the kicked atoms and their ligands. A trial ends once the leading atom has turned back, or has come clear, with whatever it carries, by 2.5 Å more than the covalent radii's sum and at least 4 Å, or by 0.8 Å less once it's over the whole slab and pulled by under 0.2 eV/Å. One that does neither in 1.6 ps or 700 steps, or that nears the slab's next image, counts as not leaving. One that is clear counts as leaving if it has energy to spare. That is its kinetic energy along the normal, less the binding that remains and the numerical drift of the total energy, of which a hot molecule, or one with atoms that weren't kicked, is charged only its rise's share. The binding comes from the slab and the fragment calculated apart, each neutral and as it stands. Kicks are tried until one that takes it off and one that doesn't lie within 6%. That assumes that a stronger kick never does less, which can fail where the atom runs into others or can take them with it. Where that seemed likely, a weaker kick was tried too.", "limits": "This is one site and one direction, and counts only the first flight. What leaves is taken to be neutral, and the electrons stay in their lowest state that was found. Their total spin is free to change, which a real flight may be too quick for, and would then cost more. There are no vibrations, which would spread the threshold, and no spin–orbit coupling, which would lower it for a heavy open-shell atom. It isn't the ion energy at which sputtering begins, since an ion passes on only part of its energy, and that has to be turned outwards.", "check_against_measurements": "Three thresholds in r²SCAN were checked against electron-beam damage. A threshold's largest part is the energy to free an atom, which was checked by 24 elements' cohesive energies, without zero-point or spin–orbit terms. In r²SCAN those are a mean of 0.36 eV (6%) off, and the differences between elements 0.51 eV (25%), of which 94% have the right sign. The three thresholds meet the marks that were set beforehand, but those differences miss theirs, of 20%, so a comparison between elemental solids is rough. Si's own cohesive energy is 4.67 eV, 0.2% over its sublimation enthalpy at 298 K (CODATA, 1989). Its bonds to other elements weren't checked.", "slab": "Cl₃H₂₇Si₅₆, over 118 Å². The slab was cut from the bulk crystal, with 7 atomic layers and an H-capped back. The lowest 2 layers and their H are held. Of the surface before its modification: This is the flat monohydride, whereas a wafer that was last cleaned in HF is rougher and richer in H. The modified layer is the lowest, in r²SCAN+rVV10 in our DFT code, of those that learned potentials proposed after 4,594 trial structures. A plasma leaves a layer that is less ordered, and often thicker. Its lattice is r²SCAN+rVV10's, from our DFT code. Its free atoms were relaxed in r²SCAN in VASP, to a largest force of 0.04 eV/Å.", "threshold_in_r²SCAN": {"eV": 6.94, "between_eV": [6.769, 7.115], "found": "as the middle of those two kicks, to within 2.5%", "the_Si_leaves_just_above_it_as": "SiHCl", "ratio_to_the_frozen_removal_energy": 1.5}, "the_kicked_atoms": {"about": "In r²SCAN, before the kick. Bonds are judged by distance, up to 1.25 times the covalent radii's sum, but none is counted between a compound's cations, and only one for an H on a non-metal. Bader's charges scatter by about 0.1 e between like atoms, and divide a bond between the host's own atoms unreliably.", "kicked_mass_Da": 64.5, "depth_of_the_Si_under_the_highest_atom_Å": 3.12, "bonds_to_the_rest_Å": {"Si–Si": [2.34, 2.35]}, "bonds_within_the_group_Å": {"Si–H": [1.49], "Si–Cl": [2.07]}, "Bader_charges_e": {"the_kicked_Si": 1.19, "the_whole_group": -0.17, "mean_of_the_atoms_that_hold_it": {"Si": 0.01}}, "the_slab's_gap_on_these_k_points_eV": 1.88}, "frozen_removal_energy": {"about": "The energy to take the kicked atoms far away with every atom frozen, theirs and the slab's, as single points on the r²SCAN structure. The slab and the free atoms are each neutral, and each the lowest that a few starting spins led to. The other methods start from r²SCAN's electronic states, and only rVV10 has long-range dispersion. Nothing relaxes, so it's more than a desorption energy.", "eV": {"r²SCAN": 4.62, "r²SCAN+rVV10": 4.89, "PBEsol": 4.51, "RPBE": 3.8, "HSE06": 4.54}, "the_methods": "agree that it costs energy", "spread_eV": 1.09, "spread_%_of_r²SCAN's": 23.6, "moments_in_r²SCAN_μB": {"free SiHCl": 0, "the slab that is left": 0.0}}, "trials_in_r²SCAN": [{"kick_eV": 6.769, "outcome": "the Si turned back", "after_fs": 447, "steps_calculated": 237, "highest_rise_of_the_group's_centre_Å": 2.46, "gained_by_changes_of_spin_state_eV": 0.02, "drift_of_the_total_energy_%_of_the_kick": -0.5}, {"kick_eV": 7.115, "outcome": "SiHCl leaves", "after_fs": 227, "steps_calculated": 128, "highest_rise_of_the_group's_centre_Å": 3.88, "kinetic_energy_along_the_normal_eV": 0.35, "binding_that_remains_eV": 0.02, "spare_eV": 0.33, "gained_by_changes_of_spin_state_eV": 0.03, "drift_of_the_total_energy_%_of_the_kick": -0.2}, {"kick_eV": 7.479, "outcome": "SiHCl leaves", "after_fs": 218, "steps_calculated": 119, "highest_rise_of_the_group's_centre_Å": 4.56, "kinetic_energy_along_the_normal_eV": 0.76, "binding_that_remains_eV": 0.01, "spare_eV": 0.75, "gained_by_changes_of_spin_state_eV": 0.01, "drift_of_the_total_energy_%_of_the_kick": 0.0}, {"kick_eV": 8.461, "outcome": "SiHCl leaves", "after_fs": 175, "steps_calculated": 88, "highest_rise_of_the_group's_centre_Å": 4.85, "kinetic_energy_along_the_normal_eV": 1.61, "binding_that_remains_eV": 0.01, "spare_eV": 1.67, "gained_by_changes_of_spin_state_eV": 0.04, "drift_of_the_total_energy_%_of_the_kick": -1.4}], "the_slowest_flight_that_left": {"about": "In r²SCAN, after the kick of 7.115 eV. The rise, the kinetic energy and the pull are along the normal, for the centre of mass of the kicked atoms with any ligands that hung on them, less any that have broken away. Their moment is that within the PAW spheres, which hold only part of it.", "columns": ["fs", "rise_Å", "kinetic_energy_eV", "the_cell's_potential_energy_eV", "pull_back_eV_per_Å", "moment_μB"], "rows": [[12.81, 0.57, 6.06, 0.97, 3.09, 0.0], [25.02, 1.06, 4.41, 2.24, 3.61, 0.0], [40.3, 1.55, 2.63, 3.51, 3.53, 0.0], [60.1, 2.0, 1.15, 4.8, 2.6, 0.0], [97.5, 2.51, 0.4, 5.68, 0.25, 0.01], [143.7, 3.01, 0.38, 5.06, 0.03, 0.0], [191.17, 3.51, 0.36, 5.21, 0.05, 0.0]], "hardest_pull_eV_per_Å": 3.63, "at_a_rise_of_Å": 1.21, "as_SiHCl_comes_clear": {"angle_from_the_normal_deg": 17, "kinetic_energy_of_its_sideways_motion_eV": 0.03, "kinetic_energy_of_its_rotation_and_vibration_eV": 0.43, "kinetic_energy_of_the_slab_eV": 0.82, "largest_move_of_an_atom_of_the_slab_Å": 0.64}}, "tests_of_the_method": {"The frozen removal energy in r²SCAN on a Γ-centred 3×3 mesh": {"eV": 4.62, "difference_eV": 0.0, "difference_%": -0.1}}, "structure": {"about": "In Å, with atoms counted from 0.", "cell": [[10.872, 0.0, 0.0], [0.0, 10.872, 0.0], [0.0, 0.0, 26.2]], "symbols": ["Si", "Si", "Si", "Si", "Si", "Si", "Si", "Si", "Si", "Si", "Si", "Si", "Si", "Si", "Si", "Si", "H", "H", "H", "H", "H", "H", "H", "H", "H", "H", "H", "H", "H", "H", "H", "H", "Si", "Si", "Si", "Si", "Si", "Si", "Si", "Si", "Si", "Si", "Si", "Si", "Si", "Si", "Si", "Si", "Si", "Si", "Si", "Si", "H", "Si", "Si", "Si", "Si", "Si", "Si", "Si", "Si", "Si", "Si", "Si", "Si", "Si", "Si", "Si", "Si", "Si", "Si", "Si", "Si", "H", "H", "H", "H", "H", "H", "H", "Cl", "H", "Cl", "H", "H", "Cl"], "positions": [[5.436, 5.436, 2.928], [8.154, 8.154, 2.928], [5.436, 0.0, 2.928], [8.154, 2.718, 2.928], [0.0, 5.436, 2.928], [2.718, 8.154, 2.928], [0.0, 0.0, 2.928], [2.718, 2.718, 2.928], [9.513, 6.795, 4.287], [1.359, 9.513, 4.287], [9.513, 1.359, 4.287], [1.359, 4.077, 4.287], [4.077, 6.795, 4.287], [6.795, 9.513, 4.287], [4.077, 1.359, 4.287], [6.795, 4.077, 4.287], [4.63, 4.63, 2.006], [6.242, 6.242, 2.006], [7.348, 7.348, 2.006], [8.959, 8.959, 2.006], [4.632, 10.068, 2.0], [6.239, 0.804, 2.0], [7.35, 1.914, 2.0], [8.957, 3.522, 2.0], [0.804, 6.239, 2.0], [10.068, 4.632, 2.0], [3.522, 8.957, 2.0], [1.914, 7.35, 2.0], [0.806, 0.806, 2.006], [10.066, 10.066, 2.006], [1.912, 1.912, 2.006], [3.524, 3.524, 2.006], [8.16, 5.418, 5.64], [0.014, 8.153, 5.64], [8.145, 0.022, 5.645], [10.864, 2.736, 5.645], [1.36, 6.796, 7.028], [4.081, 9.508, 7.043], [1.383, 1.387, 6.964], [4.052, 4.039, 6.984], [-0.023, 5.474, 8.411], [2.714, 8.143, 8.416], [0.045, 0.045, 8.305], [2.708, 2.703, 8.387], [4.141, 6.766, 9.722], [6.867, 9.432, 9.698], [4.005, 1.274, 9.748], [6.828, 4.189, 9.729], [2.683, 5.497, 11.045], [5.954, 7.659, 10.948], [2.785, -0.194, 11.089], [-0.506, 8.652, 10.932], [3.738, -1.197, 11.643], [13.607, -0.006, 5.647], [5.441, 2.701, 5.65], [13.578, -5.44, 5.649], [16.291, -2.713, 5.639], [6.796, 1.364, 7.053], [9.509, 4.077, 7.046], [6.769, -4.104, 6.951], [9.536, -1.326, 6.959], [5.454, -0.02, 8.425], [8.159, 2.72, 8.441], [5.406, -5.48, 8.302], [8.152, -2.716, 8.221], [9.57, 1.329, 9.742], [12.216, 4.087, 9.73], [9.443, -3.98, 9.702], [12.172, -1.344, 9.72], [8.662, -0.513, 10.911], [10.789, 2.819, 11.091], [7.687, -4.881, 10.947], [7.997, -0.029, 13.088], [2.131, 0.489, 12.231], [11.559, 2.146, 12.161], [9.811, 3.744, 11.731], [12.671, 6.423, 11.808], [5.59, -2.835, 12.342], [-0.161, 8.283, 12.335], [8.059, -5.249, 12.341], [3.725, 4.394, 12.459], [4.803, -8.773, 10.68], [9.562, 0.745, 14.166], [7.49, -1.194, 13.842], [6.034, 3.405, 10.699], [6.479, 1.355, 13.038]], "held_atoms": [0, 1, 2, 3, 4, 5, 6, 7, 8, 9, 10, 11, 12, 13, 14, 15, 16, 17, 18, 19, 20, 21, 22, 23, 24, 25, 26, 27, 28, 29, 30, 31], "kicked_atoms": [48, 76, 80], "direction_of_the_kick": [0, 0, 1], "moves_of_over_0.2_Å_by_the_end_of_the_trial_at_7.115_eV": {"Si 36": [-0.1, 0.11, -0.15], "Si 39": [0.13, -0.13, -0.15], "Si 40": [-0.07, 0.08, -0.19], "Si 43": [0.08, -0.06, -0.22], "Si 44": [-0.18, -0.27, -0.44], "Si 48": [1.06, -1.03, 4.35], "Si 49": [-0.32, -0.19, -0.13], "Si 54": [0.15, -0.15, 0.01], "Si 63": [0.11, -0.08, -0.24], "Si 65": [0.12, 0.11, 0.14], "Si 66": [0.27, 0.23, -0.46], "Si 70": [0.38, 0.31, -0.25], "H 74": [0.47, 0.31, -0.31], "H 75": [0.48, 0.33, -0.14], "H 76": [0.94, -3.11, 3.65], "H 77": [-0.43, -0.27, -0.14], "H 79": [-0.2, -0.07, 0.04], "Cl 80": [-1.43, 1.58, 3.52], "Cl 82": [-0.04, -0.1, 0.2], "H 84": [-0.13, 0.02, -0.19], "Cl 85": [-0.02, -0.02, 0.27]}}, "run_times": ["r²SCAN relaxation in VASP (86 atoms): 335 s on 32 vCPUs (Intel Xeon).", "single point in VASP (r²SCAN), 7 runs (83 to 86 atoms): 70 to 783 s each on 32 vCPUs (AMD EPYC, Intel Xeon).", "single points of a free atom or molecule in VASP, in several spin states (r²SCAN), 4 runs (3 atoms): 32 to 47 s each on 16 vCPUs (AMD EPYC, Intel Xeon).", "a leg of a r²SCAN trajectory in VASP, 12 runs (86 atoms): 746 to 4,865 s each on 32 vCPUs (AMD EPYC, Intel Xeon).", "single points in VASP (r²SCAN, r²SCAN+rVV10, PBEsol, RPBE), 2 runs (83 to 86 atoms): 167 to 586 s each on 32 vCPUs (AMD EPYC).", "single points of a free atom or molecule in VASP, in several spin states (r²SCAN, r²SCAN+rVV10, PBEsol, RPBE) (3 atoms): 69 s on 16 vCPUs (Intel Xeon).", "r²SCAN single point in VASP, with Bader's charges by critic2 (86 atoms): 189 s on 32 vCPUs (AMD EPYC).", "single points in VASP (r²SCAN, HSE06), 2 runs (83 to 86 atoms): 571 to 1,331 s each on 32 vCPUs (AMD EPYC, Intel Xeon).", "single points of a free atom or molecule in VASP, in several spin states (r²SCAN, HSE06) (3 atoms): 57 s on 16 vCPUs (Intel Xeon)."]}